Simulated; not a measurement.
{"material": "amorphous Hf₆₁Al₂₆Zr₁₃ oxynitride with 42% N", "family": "amorphous high-κ oxides", "design": {"base": "Hf", "second": "Zr", "second_percent": 13, "third": "Al", "third_percent": 26, "fourth": null, "fourth_percent": 0, "nitrogen": 42}, "nominal_atomic_percent": {"Al": 10.21, "Hf": 23.96, "N": 25.5, "O": 35.21, "Zr": 5.11}, "method": "One cell of this glass, which learned potentials quenched from the melt and DFT then relaxed. One cell's values scatter about the glass's. Springs kept the hot anions from pairing. So fast a quench leaves more disorder than a real glass has, and the composition may really crystallise or unmix. VASP then calculated the cells in r²SCAN+rVV10 at one k-point, without spin. A cell counts as relaxed if no force is over 0.15 eV/Å. A learned potential proposes how the ions follow a strain or a field, and directions in which it slides are pinned. That can leave one cell's modulus a fifth too high. The moduli are Voigt's averages, an upper bound. Neighbours are counted within 1.32 times the cation's usual distance to its three nearest anions, and their means are over the cations. The mean bond length averages each kind of bond's median. The formation energy is from the elements' crystals and molecules, whose runs had their own cutoff and k-meshes, with no correction. The electrons' responses are plain r²SCAN's. The spectrum is of independent electrons on a finer mesh, with the empty bands raised by HSE06's shift. Tauc's line is fitted where α is 30,000 to 200,000 per cm, and no gap is given where it ends well below the cells' lowest transitions. The index is at 633 nm, from ε∞ in a finite field, with that spectrum's dispersion.", "check_against_measurements": {"summary": "Against measurements on dense films and bulk glasses of oxides and oxynitrides, this method's mean error, and its root-mean-square error in a change, were: density 1% low and 5% (45 cases); Young's modulus 18% low and 21% (29 cases); index 1% high and 3% (34 cases); dielectric constant κ 3% low and 37% (76 cases); Tauc gap 13% low and 23% (31 cases, and 1 with no value). Over amorphous materials of all sorts, they were 1% high and 2% for 50 bond lengths, and 1% high and 13% for 53 coordination numbers. No formation energy or thermal conductivity was compared.", "properties": {"density": {"bar": "met", "least_change_taken_as_resolved": "12%"}, "Young's modulus": {"bar": "missed, with an error in a change of 21% (23% among films), against a bar of 11% and 64% for predicting no change", "least_change_taken_as_resolved": "26%"}, "refractive index": {"bar": "missed, with an error in a change of 4.1% among films, against a bar of 3.5% and 19% for predicting no change", "least_change_taken_as_resolved": "7%"}, "dielectric constant κ": {"bar": "missed, with an error in a change of 37% (45% among films), against a bar of 15% and 90% for predicting no change", "least_change_taken_as_resolved": "57%"}, "Tauc gap": {"bar": "missed, with an error in a change of 23%, against a bar of 9% and 39% for predicting no change", "least_change_taken_as_resolved": "26%"}, "mean bond length": {"bar": "missed, with an error in a change of 2.7% among films, against a bar of 2% and 22% for predicting no change", "least_change_taken_as_resolved": "4%"}, "mean coordination number": {"bar": "missed, with an error in a change of 13% (15% among films), against a bar of 10% and 69% for predicting no change", "least_change_taken_as_resolved": "17%"}}}, "atoms_in_the_cell": {"Al": 11, "Hf": 25, "N": 27, "O": 36, "Zr": 5}, "density_g_per_cm3": 8.227, "youngs_modulus_gpa": 158.255, "mean_coordination": 5.61, "mean_bond_length_angstrom": 2.093, "formation_energy_ev_per_atom": -2.701, "bulk_modulus_gpa": 138.156, "shear_modulus_gpa": 60.445, "failures": [], "structure_from_the_learned_potential": {"cubic_cell_side_angstrom": 10.768, "positions_angstrom": {"Al": [[7.664, 7.925, 6.93], [5.93, 3.954, 9.039], [3.349, 3.704, 7.259], [9.394, 5.804, 5.624], [0.272, 8.02, 4.808], [8.573, 0.233, 1.971], [6.594, 6.357, 4.215], [0.559, 5.899, 10.469], [0.242, 3.7, 5.483], [9.413, 7.791, 9.698], [4.538, 9.533, 4.359]], "Hf": [[0.543, 4.616, 2.206], [4.323, 3.537, 1.902], [3.895, 1.167, 9.397], [0.054, 0.737, 4.801], [9.276, 7.296, 1.924], [0.712, 1.672, 7.977], [1.934, 3.429, 10.393], [8.615, 3.587, 3.459], [2.628, 9.598, 6.464], [3.008, 0.404, 1.871], [8.748, 4.798, 8.496], [3.204, 5.804, 4.414], [5.981, 4.044, 6.046], [7.528, 10.584, 9.448], [9.589, 2.606, 10.719], [5.811, 8.77, 1.562], [7.875, 9.183, 4.285], [0.019, 10.328, 0.278], [5.393, 0.605, 6.668], [3.064, 2.085, 4.662], [6.319, 1.221, 3.576], [6.416, 7.676, 9.559], [8.462, 2.043, 6.939], [7.062, 5.33, 0.773], [3.654, 6.013, 0.128]], "N": [[6.115, 10.375, 4.906], [8.254, 8.781, 8.647], [8.883, 0.6, 0.13], [0.412, 6.655, 1.449], [0.13, 4.175, 0.172], [4.066, 10.419, 7.914], [7.284, 3.649, 7.56], [10.512, 4.863, 4.153], [2.292, 7.84, 7.555], [2.463, 5.142, 6.316], [7.168, 0.657, 7.624], [6.09, 9.566, 10.472], [10.06, 0.619, 6.852], [4.465, 1.69, 2.939], [4.796, 4.747, 7.77], [5.1, 5.753, 5.121], [2.13, 5.41, 9.494], [4.075, 9.434, 2.55], [10.213, 6.27, 9.087], [9.728, 2.744, 8.578], [2.558, 4.481, 1.289], [0.169, 8.976, 9.598], [4.499, 2.516, 6.154], [8.147, 7.241, 0.234], [2.609, 2.566, 8.557], [0.781, 9.652, 5.44], [1.361, 2.282, 5.92]], "O": [[1.656, 7.267, 4.049], [7.789, 1.913, 2.393], [7.026, 10.214, 2.455], [6.995, 7.694, 5.273], [5.081, 4.407, 0.026], [7.997, 3.821, 10.494], [9.202, 0.077, 3.741], [5.556, 6.932, 0.646], [4.279, 7.337, 9.258], [1.689, 1.14, 3.361], [9.578, 2.558, 5.085], [3.391, 2.075, 0.573], [3.056, 10.474, 10.626], [3.902, 8.256, 5.423], [8.73, 9.165, 6.109], [3.551, 0.082, 5.126], [9.51, 9.38, 1.606], [10.112, 2.892, 2.202], [5.535, 2.183, 9.312], [3.166, 3.921, 3.717], [10.594, 7.144, 6.242], [6.007, 7.779, 7.562], [10.274, 4.646, 6.81], [1.472, 10.488, 8.031], [7.828, 5.132, 4.736], [1.384, 9.862, 1.761], [0.709, 1.461, 10.348], [8.665, 5.256, 2.113], [9.527, 7.841, 3.908], [6.11, 4.462, 2.449], [6.875, 5.608, 9.37], [7.034, 2.523, 4.938], [6.995, 7.572, 2.868], [2.578, 7.766, 0.256], [8.313, 6.27, 7.033], [3.608, 6.558, 2.437]], "Zr": [[2.158, 7.974, 2.206], [1.109, 6.106, 7.625], [4.297, 6.71, 7.19], [10.352, 9.47, 7.378], [2.632, 8.892, 9.356]]}}, "structure_relaxed_by_dft": {"cubic_cell_side_angstrom": 10.758, "positions_angstrom": {"Al": [[7.642, 7.916, 6.912], [5.947, 3.96, 9.039], [3.354, 3.692, 7.263], [9.386, 5.807, 5.611], [0.27, 8.009, 4.792], [8.573, 0.213, 1.961], [6.585, 6.34, 4.198], [0.545, 5.893, 10.449], [0.226, 3.692, 5.488], [9.395, 7.799, 9.7], [4.522, 9.518, 4.358]], "Hf": [[0.504, 4.625, 2.211], [4.34, 3.543, 1.918], [3.904, 1.186, 9.418], [0.059, 0.744, 4.793], [9.28, 7.292, 1.922], [0.719, 1.646, 7.975], [1.925, 3.443, 10.397], [8.584, 3.568, 3.452], [2.595, 9.583, 6.444], [3.0, 0.425, 1.882], [8.753, 4.799, 8.48], [3.209, 5.824, 4.408], [5.981, 4.045, 6.035], [7.507, 10.584, 9.451], [9.558, 2.601, 10.71], [5.79, 8.757, 1.561], [7.867, 9.167, 4.269], [0.058, 10.333, 0.278], [5.367, 0.575, 6.661], [3.069, 2.108, 4.679], [6.318, 1.199, 3.545], [6.408, 7.665, 9.54], [8.45, 2.028, 6.929], [7.071, 5.34, 0.767], [3.653, 6.023, 0.156]], "N": [[6.111, 10.35, 4.888], [8.212, 8.763, 8.635], [8.891, 0.571, 0.119], [0.435, 6.675, 1.422], [0.111, 4.174, 0.18], [4.067, 10.371, 7.944], [7.289, 3.65, 7.548], [10.481, 4.868, 4.162], [2.304, 7.821, 7.548], [2.475, 5.126, 6.309], [7.149, 0.64, 7.611], [6.043, 9.569, 10.462], [10.052, 0.612, 6.844], [4.459, 1.691, 2.946], [4.806, 4.733, 7.758], [5.1, 5.754, 5.13], [2.134, 5.406, 9.492], [4.064, 9.444, 2.545], [10.209, 6.291, 9.065], [9.707, 2.72, 8.571], [2.555, 4.474, 1.311], [0.115, 9.012, 9.576], [4.499, 2.489, 6.17], [8.139, 7.221, 0.233], [2.618, 2.553, 8.549], [0.769, 9.645, 5.419], [1.348, 2.274, 5.917]], "O": [[1.639, 7.235, 4.028], [7.781, 1.905, 2.346], [7.022, 10.191, 2.437], [7.004, 7.672, 5.254], [5.092, 4.424, 0.048], [7.977, 3.816, 10.471], [9.179, 0.091, 3.741], [5.561, 6.931, 0.636], [4.289, 7.304, 9.246], [1.706, 1.143, 3.381], [9.555, 2.559, 5.081], [3.424, 2.093, 0.574], [2.95, 10.503, 10.614], [3.862, 8.223, 5.384], [8.703, 9.159, 6.098], [3.561, 0.084, 5.152], [9.52, 9.361, 1.615], [10.115, 2.872, 2.225], [5.554, 2.194, 9.346], [3.204, 3.927, 3.727], [10.59, 7.147, 6.235], [5.986, 7.775, 7.539], [10.264, 4.647, 6.814], [1.472, 10.455, 7.996], [7.822, 5.121, 4.739], [1.375, 9.865, 1.814], [0.691, 1.482, 10.322], [8.703, 5.24, 2.101], [9.518, 7.811, 3.906], [6.145, 4.466, 2.48], [6.87, 5.613, 9.359], [7.01, 2.527, 4.898], [6.999, 7.551, 2.85], [2.635, 7.803, 0.271], [8.314, 6.27, 7.029], [3.614, 6.554, 2.429]], "Zr": [[2.151, 7.995, 2.205], [1.106, 6.099, 7.614], [4.29, 6.696, 7.173], [10.302, 9.442, 7.377], [2.737, 8.892, 9.328]]}}, "run_times": ["melt and quench on the learned potential PET-MAD-S 1.6 (with VASP's single points, to correct its pressure), 6 runs (99 to 104 atoms): 2,869 to 5,168 s each on 4 vCPUs (Intel Xeon).", "r²SCAN+rVV10 relaxation in VASP, 6 runs (99 to 104 atoms): 240 to 1,035 s each on 16 vCPUs (AMD EPYC, Intel Xeon).", "r²SCAN response to a field in VASP, 4 runs (99 to 102 atoms): 1,074 to 2,047 s each on 16 vCPUs (AMD EPYC, Intel Xeon).", "r²SCAN+rVV10 force constants in VASP, 4 runs (99 to 102 atoms): 577 to 758 s each on 16 vCPUs (AMD EPYC, Intel Xeon).", "r²SCAN+rVV10 elastic constants in VASP, 6 runs (99 to 104 atoms): 926 to 1,585 s each on 16 vCPUs (AMD EPYC, Intel Xeon).", "HSE06 levels in VASP, 4 runs (99 to 102 atoms): 125 to 273 s each on 16 vCPUs (AMD EPYC, Intel Xeon).", "r²SCAN optical spectrum in VASP, 4 runs (99 to 102 atoms): 616 to 811 s each on 16 vCPUs (AMD EPYC, Intel Xeon)."]}